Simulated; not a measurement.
{"series": "The resistivity of foreign atoms on the Al site 4c of Al3Ni", "what_changes": "the foreign element", "about": "These values are gathered from the members' own records, and the series may have further members that aren't given here. A pair of members is compared in the methods that have both. The methods disagree on it if two put it in opposite orders, each by more than any stated margin, and it's otherwise too close to tell if one is within that margin. Signs are counted likewise. A percentage is null where the mean size is within the margin. Agreement between methods doesn't show that they're right.", "quantities": [{"quantity": "the added resistivity in the dilute limit, in µΩ·cm per at.%, as a mean over directions", "methods_and_checks": ["The cold residual resistivity of a lone relaxed defect, by plane-wave PAW DFT, with no spin–orbit coupling. This method passed its lab check on elemental metals. The main method differed from the measured residual resistivities of 67 solutes and vacancies, in 12 elemental metals, by 30% on average, where our limit for passing is 35%. The 6 vacancies were off by a factor of 1.6 on average (5 too high), and the 12 solutes in cobalt by a factor of 1.6 on average (11 too low). The worst was a magnetic solute, too low by a factor of 4.9 in r²SCAN, but within a quarter in three other functionals. The main method differed from 6 less certain values, among them Ru's only two, by a factor of 2.3 on average. We found no measurement for Rh, Ir or a compound."], "members": [{"member": "C bound to a vacancy on the Al site 4c", "r²SCAN": 32.6, "PBEsol": 30.9, "RPBE": 31.3, "LAK": 33.4}, {"member": "N bound to a vacancy on the Al site 4c", "note": "A host atom has moved 0.79 Å from its site, so the name says only how the defect began, and the method is less reliable for it.", "r²SCAN": 47.3, "PBEsol": 45.0, "RPBE": 45.2, "LAK": 48.7}, {"member": "O bound to a vacancy on the Al site 4c", "r²SCAN": 46.8, "PBEsol": 44.4, "RPBE": 44.2, "LAK": 48.2}, {"member": "Cl", "r²SCAN": 37.2, "PBEsol": 35.6, "RPBE": 36.0, "LAK": 38.0}], "agreement": {"margin": 0.1, "all methods": {"on_each_member's_sign": {"agree": 4, "disagree": 0}, "on_each_pair's_order": {"agree": 6, "disagree": 0}}, "PBEsol against r²SCAN": {"on_each_member's_sign": {"agree": 4, "disagree": 0}, "on_each_pair's_order": {"agree": 6, "disagree": 0}, "mean_difference": -2.0, "mean_absolute_difference_as_percent_of_the_mean_size": 4.9, "mean_absolute_difference_in_changes_between_members_as_percent_of_their_mean_size": 5.6}, "RPBE against r²SCAN": {"on_each_member's_sign": {"agree": 4, "disagree": 0}, "on_each_pair's_order": {"agree": 6, "disagree": 0}, "mean_difference": -1.8, "mean_absolute_difference_as_percent_of_the_mean_size": 4.4, "mean_absolute_difference_in_changes_between_members_as_percent_of_their_mean_size": 9.3}, "LAK against r²SCAN": {"on_each_member's_sign": {"agree": 4, "disagree": 0}, "on_each_pair's_order": {"agree": 6, "disagree": 0}, "mean_difference": 1.1, "mean_absolute_difference_as_percent_of_the_mean_size": 2.7, "mean_absolute_difference_in_changes_between_members_as_percent_of_their_mean_size": 4.5}}}]}